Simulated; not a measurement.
{"formula": "Cr3Ir", "space_group": "Pm-3n", "property": "relaxed structure and ground state", "method": {"name": "RPBE", "program": "dft", "in_general": "The crystal is relaxed with density functional theory in a plane-wave PAW code, using RPBE, a GGA functional, with spin. DFT starts from a learned potential's guess (PET-MAD or PET-OMat) where that lies near the starting structure, and from the starting structure too where the guess goes far. A few collinear magnetic orders are tried wherever a moment survives, and the relaxation keeps the starting symmetry unless such an order lowers it. All this is at 0 K, for perfectly ordered crystals, without zero-point energy, spin–orbit coupling, a Hubbard U or long-range dispersion forces."}, "values": {"volume_Å3_per_atom": 13.09, "density_g_per_cm3": 11.05, "formation_energy_eV_per_atom": -0.081, "band_gap_eV": 0.0, "magnetic_order": "antiferromagnetic", "net_spin_moment_μB_per_formula_unit": 0.0, "largest_atomic_spin_moment_μB": 1.3}, "structure": {"cell": {"a": 4.713}, "sites": [["Cr", "6c", 0.25, 0, 0.5], ["Ir", "2a", 0, 0, 0]], "relaxed_in": "RPBE", "starting_structure": "a measured one from the Crystallography Open Database", "before_relaxation": {"space_group": "Pm-3n", "cell": {"a": 4.685}, "sites": [["Cr", "6c", 0.25, 0, 0.5], ["Ir", "2a", 0, 0, 0]]}}, "measured": ["Measured at an unlisted temperature: a = 4.685 Å (Flükiger et al., Journal of Physics and Chemistry of Solids 32, 459, 1971; COD 1524369). The relaxed volume is 1.8% larger."], "notes_on_the_results": {"notes": ["Relaxed Cr₃Ir: space group Pm-3n, 8 atoms in the primitive cell, 13.09 Å³ per atom, 11.05 g/cm³", "Neighbours: Cr has 10 Cr (2 at 2.36 and 8 at 2.89 Å) and 4 Ir at 2.63 Å. Ir has 12 Cr at 2.63 Å [icosahedron].", "Formation energy: −0.081 eV per atom, from antiferromagnetic bcc Cr (space group Im-3m) and fcc Ir (space group Fm-3m).", "Magnetism: antiferromagnetic, with no net moment. Spins are opposed in all of the Cr–Cr pairs at 2.36 Å and in half at 2.89 Å. The spins form alternating (111) layers, 1.4 Å apart. The moments within atomic spheres, whose radii are about 0.4 of each atom's shortest bond and so grow with it, are Cr ±1.30 μB.", "This is the lowest state found from 19 collinear starts. On the structure relaxed from parallel spins, rougher runs with fewer k-points give the states these energies in meV per Cr, by the share of Cr–Cr pairs that are opposed: this order (all at 2.34 Å and half at 2.86 Å), −33; 2/3 at 2.34 Å and 1/3 at 2.86 Å (0.5 to 1.4 μB on Cr), −15.0; 2/3 at 2.34 Å and 2/3 at 2.86 Å (0.2 to 1.4 μB on Cr), −10.9; all at 2.34 Å (1.0 μB on only 1/3 of the Cr), −6.0; no moments, 0. With each relaxed and with the full k-points, this state lies 41 meV per Cr below the state without moments. The list leaves out further states, from −19.2 up.", "This order strains the crystal by up to 0.7%, which is averaged out in the structure above.", "Band gap (RPBE): none, so it is a metal. The density of states at the Fermi level, averaged over about 0.1 eV, is 1.20 per eV per atom."]}, "run_times": {"this_calculation": ["RPBE single point, 25 runs: from 4 s (8 atoms, 5×5×5 k-mesh, spin-polarised) to 74 s (16 atoms, 250 k-points, spin-polarised, light settings) on 4 vCPUs, summing to 8.2 min.", "RPBE single point, 2 runs (16 atoms, spin-polarised, light settings): 10 s (6×6×6 k-mesh) and 10 s (250 k-points) on 16 vCPUs (AMD EPYC).", "RPBE relaxation, 5 runs (8 atoms, 500 k-points): from 11 s (5 steps) to 31 s (spin-polarised, 6 steps) on 4 vCPUs (AMD EPYC), summing to 92 s.", "RPBE relaxation, 2 runs (8 atoms, 500 k-points, spin-polarised): 10 s (6 steps) and 10 s (7 steps) on 16 vCPUs (AMD EPYC).", "RPBE single point with band energies (8 atoms, 864 k-points, bands at 213 k-points, spin-polarised): 13 s on 16 vCPUs (AMD EPYC).", "Together these used 53 vCPU-minutes."]}}